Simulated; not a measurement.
{"material": "amorphous SiO₂/largely crystalline HfO₂ with an oxide layer of 75% Li and 25% Pb", "family": "dipole layers between amorphous silica and largely crystalline hafnia", "design": {"dopant": "Li", "codopant": "Pb", "share": 25}, "added_cations_1e14_per_cm2": {"Li": 5.44, "Pb": 1.81}, "method": "Learned potentials made this structure. NEP89 quenched the two films, and PET-MAD relaxed them, and then, with every mass set to 25 u, melted the middle of the stack at 5000 K, held it at 3200 K for 4.5 ps, cooled it to 1400 K in 9 ps and then to 100 K, and relaxed it. r²SCAN at 500 eV (PAW, Γ point, dipole correction) then relaxed it for up to 12 steps, towards 0.12 eV/Å. Atoms tagged 0 stayed where the potentials put them, and those tagged 2 moved as one body. The undoped stacks' and crystalline oxides' values were calculated beforehand in the DFT code, with the same PAW files. A threshold shift is the vacuum step of a blank, which is the same stack with a layer of HfO₂, less this stack's.", "check_against_measurements": "This method missed its check: for six elements, differences between mean shifts were 0.32 V off, where 0.25 was allowed and predicting no change gives 0.44. That supports a large change's direction, and not its size. The other quantities are unchecked. No measured shift was compared for Li. No measured shift was compared for Pb.", "limits": "There is no silicon channel, gate metal or fixed charge, and the layer was put at the interface by hand. The potentials have no explicit long-range electrostatics. PET-MAD's energies favour large dipoles more than r²SCAN's do, so it probably exaggerates differences between layers. The slab's free faces can set its gap. The melt's height is fixed by an assumed volume for each oxide, which the added thickness mostly repeats.", "note": "This is one small glass. Its step scatters from glass to glass by 0.6 to 1.2 V, depending on the layer, so only the mean of many is a prediction. A state's shares are as the DFT code divides it among the atoms, and another division would give other shares.", "zero_of_the_shifts": "The blank only adds HfO₂ to HfO₂, which should shift nothing, yet its vacuum step lies 0.26 ± 0.05 V from that of the stack with no layer, for an unknown cause. So the zero of these shifts is unsure by about that much, and those from the blank were mostly more negative than the measured ones.", "threshold_shift_of_all_cells_V": {"mean": -0.996, "standard_error": 0.079, "cells": 126, "mean_from_the_stack_with_no_layer": -0.726}, "r2SCAN": {"vacuum_step_hafnia_less_silica_eV": 0.073, "slab_gap_eV": 3.636, "highest_filled_state_shares": {"O": 0.93, "Si": 0.0, "Hf": 0.04, "Li": 0.01, "Pb": 0.02}, "lowest_empty_state_shares": {"O": 0.44, "Si": 0.04, "Hf": 0.09, "Li": 0.02, "Pb": 0.42}, "threshold_shift_V": -1.934, "largest_force_left_eV_per_angstrom": 0.08, "dopants": {"Li": {"effective_coordination_number": 2.68, "oxygen_bond_angstrom": 1.976, "share_of_its_oxygens_on_Si": 0.44, "share_of_its_oxygens_on_Hf": 0.62}, "Pb": {"effective_coordination_number": 2.8, "oxygen_bond_angstrom": 2.337, "share_of_its_oxygens_on_Si": 0.0, "share_of_its_oxygens_on_Hf": 1.0}}, "Si_O_Si_bridges": 47, "oxygens_on_one_Si": 3, "O_O_bonds": 0}, "structure_from_the_learned_potentials": {"cell_angstrom": [10.5, 10.5, 28.0], "elements": "O O O O Si O Si O O O O O Si O O Si Si Si O Si Si O O O Si O Si O O Si O O O Si O O O O O Si Si O O Si O O O O O Si Si O O O O O O Si Si O Si O O O Si Si O O Si O O Si O Hf Hf O O O O O O O O O O O O Hf O O Hf Hf O O O Hf Hf O O Hf O Hf Hf O Hf Hf Hf Hf O O Hf O Hf O O O O O O O O O O Hf O O O O Hf Hf Hf Hf O O O O Hf O Hf O O Hf O O Li O Pb Li O Li O Li O Li Pb Li O", "tags": "0100111100100001010001101111000100100000111011001000101111110001101011012121122222111221122212221112111211211122221211112111212221121222222121111111111111111", "positions_angstrom": [[7.958, 3.794, 7.688], [6.162, 8.584, 10.117], [5.118, 6.359, 5.388], [9.864, 5.05, 6.137], [3.025, 9.34, 9.706], [0.694, 3.113, 9.818], [3.496, 4.264, 11.064], [7.05, 7.644, 12.389], [9.252, 0.925, 7.84], [0.346, 1.408, 5.706], [4.873, 3.639, 11.682], [6.62, 9.999, 7.702], [1.799, 3.466, 8.65], [5.679, 4.941, 7.477], [5.818, 0.955, 5.529], [0.372, 7.758, 12.011], [1.825, 1.175, 6.384], [6.026, 8.775, 11.74], [1.164, 7.209, 6.595], [4.845, 2.131, 6.08], [5.746, 4.946, 5.844], [6.598, 3.763, 9.761], [7.094, 2.388, 11.973], [1.703, 10.051, 6.39], [0.758, 3.094, 11.482], [3.829, 6.515, 13.715], [8.069, 6.512, 11.832], [7.242, 5.072, 12.037], [5.318, 7.782, 7.718], [0.31, 5.913, 7.169], [3.46, 8.271, 6.043], [2.258, 3.642, 11.954], [8.858, 8.914, 8.868], [5.643, 9.071, 8.651], [3.208, 8.075, 10.639], [2.117, 8.838, 8.468], [7.311, 4.863, 5.379], [4.976, 3.59, 5.328], [1.847, 2.175, 7.672], [2.095, 8.552, 6.87], [9.419, 7.511, 9.42], [0.485, 9.388, 12.297], [7.929, 0.637, 10.19], [9.296, 1.217, 6.21], [9.517, 6.912, 12.56], [3.166, 3.82, 9.5], [4.357, 10.012, 8.969], [9.771, 6.56, 8.194], [8.328, 6.598, 10.235], [6.4, 3.652, 8.161], [5.002, 7.804, 6.118], [8.697, 2.614, 5.634], [0.195, 7.672, 10.391], [8.28, 0.032, 5.66], [10.429, 0.146, 9.986], [8.823, 0.619, 12.846], [3.721, 5.825, 11.248], [9.046, 0.031, 9.182], [7.667, 0.844, 11.829], [1.764, 7.15, 12.51], [6.719, 10.214, 6.065], [3.318, 1.574, 5.806], [5.481, 2.404, 7.59], [0.85, 1.539, 12.075], [0.874, 0.11, 11.268], [8.514, 4.124, 6.192], [2.359, 0.009, 10.621], [6.064, 8.851, 5.44], [6.464, 3.729, 11.38], [6.409, 10.292, 12.136], [1.253, 4.799, 7.901], [3.404, 7.208, 12.108], [6.226, 2.437, 20.848], [9.174, 9.728, 18.246], [7.691, 2.435, 22.241], [4.729, 7.502, 19.049], [7.332, 8.822, 18.29], [0.973, 5.938, 20.852], [0.974, 9.442, 20.848], [0.976, 2.441, 20.858], [8.949, 9.451, 20.651], [3.737, 7.691, 22.607], [5.293, 2.792, 16.794], [5.781, 8.769, 16.242], [9.046, 8.732, 16.323], [6.543, 4.183, 22.67], [3.7, 9.452, 20.652], [2.416, 10.256, 16.142], [2.27, 4.147, 15.151], [3.736, 4.189, 22.618], [5.113, 7.686, 21.142], [7.696, 5.934, 22.24], [2.624, 3.91, 18.134], [1.298, 7.69, 22.66], [8.952, 2.438, 20.659], [5.107, 0.688, 21.14], [4.136, 2.44, 18.452], [10.25, 0.803, 19.086], [9.99, 7.594, 18.82], [10.357, 0.691, 21.143], [5.124, 0.706, 18.988], [6.107, 4.712, 17.075], [5.252, 9.246, 18.254], [6.549, 7.686, 22.666], [3.432, 5.81, 18.526], [2.672, 6.189, 15.31], [7.696, 9.439, 22.237], [1.612, 2.901, 16.548], [2.675, 1.441, 17.498], [4.288, 5.754, 16.685], [2.446, 5.938, 22.237], [6.223, 9.437, 20.852], [2.444, 2.439, 22.246], [8.983, 4.19, 22.614], [3.412, 9.45, 17.673], [1.292, 0.688, 22.67], [8.163, 0.87, 17.592], [0.703, 9.576, 17.366], [2.197, 8.31, 15.473], [6.78, 5.848, 15.484], [8.983, 0.687, 22.616], [1.898, 6.544, 17.509], [5.016, 4.325, 18.957], [8.9, 5.705, 18.601], [6.54, 0.688, 22.666], [4.087, 0.163, 15.102], [3.734, 0.691, 22.614], [1.295, 4.192, 22.672], [10.361, 7.69, 21.139], [9.144, 2.428, 18.374], [0.389, 7.667, 16.7], [10.36, 4.187, 21.146], [1.455, 1.382, 15.154], [8.95, 5.94, 20.655], [8.988, 7.692, 22.608], [3.703, 5.935, 20.654], [2.445, 9.442, 22.236], [3.701, 2.443, 20.66], [5.108, 4.184, 21.146], [10.144, 4.211, 19.087], [6.224, 5.934, 20.855], [7.394, 7.61, 16.569], [9.291, 6.206, 16.706], [7.0, 6.287, 18.077], [4.442, 8.818, 14.664], [10.174, 3.014, 16.721], [6.086, 0.938, 15.51], [10.316, 0.848, 13.86], [7.788, 3.906, 17.933], [2.088, 9.646, 19.016], [10.003, 3.932, 11.894], [2.403, 2.592, 13.846], [4.646, 8.385, 12.502], [9.354, 4.127, 10.082], [9.6, 4.826, 14.888], [5.724, 6.15, 13.935], [0.672, 6.354, 15.056]]}, "structure_after_r2SCAN": {"cell_angstrom": [10.5, 10.5, 28.0], "elements": "O O O O Si O Si O O O O O Si O O Si Si Si O Si Si O O O Si O Si O O Si O O O Si O O O O O Si Si O O Si O O O O O Si Si O O O O O O Si Si O Si O O O Si Si O O Si O O Si O Hf Hf O O O O O O O O O O O O Hf O O Hf Hf O O O Hf Hf O O Hf O Hf Hf O Hf Hf Hf Hf O O Hf O Hf O O O O O O O O O O Hf O O O O Hf Hf Hf Hf O O O O Hf O Hf O O Hf O O Li O Pb Li O Li O Li O Li Pb Li O", "tags": "0100111100100001010001101111000100100000111011001000101111110001101011012121122222111221122212221112111211211122221211112111212221121222222121111111111111111", "positions_angstrom": [[7.958, 3.794, 7.688], [6.18, 8.579, 10.095], [5.118, 6.359, 5.388], [9.864, 5.05, 6.137], [3.02, 9.351, 9.696], [0.677, 3.122, 9.788], [3.507, 4.243, 10.997], [7.011, 7.623, 12.355], [9.252, 0.925, 7.84], [0.346, 1.408, 5.706], [4.861, 3.617, 11.664], [6.62, 9.999, 7.702], [1.799, 3.466, 8.65], [5.679, 4.941, 7.477], [5.818, 0.955, 5.529], [0.36, 7.73, 11.972], [1.825, 1.175, 6.384], [6.001, 8.762, 11.712], [1.164, 7.209, 6.595], [4.845, 2.131, 6.08], [5.746, 4.946, 5.844], [6.595, 3.746, 9.751], [7.08, 2.365, 11.949], [1.703, 10.051, 6.39], [0.754, 3.102, 11.45], [3.803, 6.401, 13.488], [8.039, 6.509, 11.794], [7.215, 5.063, 11.985], [5.318, 7.782, 7.718], [0.31, 5.913, 7.169], [3.46, 8.271, 6.043], [2.25, 3.668, 11.871], [8.858, 8.914, 8.868], [5.643, 9.071, 8.651], [3.206, 8.054, 10.563], [2.117, 8.838, 8.468], [7.311, 4.863, 5.379], [4.976, 3.59, 5.328], [1.847, 2.175, 7.672], [2.095, 8.552, 6.87], [9.396, 7.505, 9.41], [0.512, 9.35, 12.273], [7.875, 0.638, 10.122], [9.296, 1.217, 6.21], [9.479, 6.922, 12.494], [3.196, 3.756, 9.446], [4.357, 10.012, 8.969], [9.771, 6.56, 8.194], [8.284, 6.6, 10.197], [6.4, 3.652, 8.161], [5.002, 7.804, 6.118], [8.697, 2.614, 5.634], [0.174, 7.676, 10.355], [8.28, 0.032, 5.66], [10.406, 0.153, 9.993], [8.848, 0.566, 12.698], [3.756, 5.806, 11.042], [9.037, 0.026, 9.176], [7.64, 0.821, 11.762], [1.747, 7.045, 12.359], [6.719, 10.214, 6.065], [3.318, 1.574, 5.806], [5.481, 2.404, 7.59], [0.866, 1.554, 12.03], [0.86, 0.102, 11.27], [8.514, 4.124, 6.192], [2.343, 0.002, 10.611], [6.064, 8.851, 5.44], [6.45, 3.705, 11.365], [6.387, 10.279, 12.104], [1.253, 4.799, 7.901], [3.395, 7.139, 11.976], [6.03, 2.293, 20.428], [9.011, 9.583, 17.835], [7.495, 2.291, 21.82], [4.559, 7.363, 18.632], [7.18, 8.656, 17.881], [0.777, 5.794, 20.431], [0.778, 9.298, 20.428], [0.78, 2.297, 20.438], [8.753, 9.307, 20.23], [3.542, 7.547, 22.187], [5.103, 2.659, 16.369], [5.641, 8.673, 15.838], [8.891, 8.591, 15.906], [6.348, 4.039, 22.25], [3.505, 9.308, 20.231], [2.237, 10.097, 15.788], [2.162, 3.958, 14.842], [3.54, 4.045, 22.197], [4.918, 7.542, 20.721], [7.5, 5.79, 21.819], [2.455, 3.773, 17.778], [1.103, 7.546, 22.24], [8.756, 2.294, 20.238], [4.912, 0.544, 20.72], [3.976, 2.293, 18.05], [10.059, 0.673, 18.662], [9.817, 7.441, 18.419], [10.162, 0.546, 20.722], [4.963, 0.565, 18.569], [5.933, 4.564, 16.669], [5.112, 9.106, 17.871], [6.353, 7.541, 22.246], [3.273, 5.668, 18.14], [2.506, 6.01, 14.99], [7.5, 9.295, 21.817], [1.429, 2.765, 16.243], [2.496, 1.286, 17.162], [4.135, 5.609, 16.307], [2.25, 5.794, 21.817], [6.027, 9.293, 20.431], [2.248, 2.295, 21.825], [8.787, 4.045, 22.194], [3.276, 9.301, 17.27], [1.096, 0.544, 22.249], [7.97, 0.71, 17.167], [0.535, 9.421, 16.987], [2.002, 8.156, 15.088], [6.662, 5.685, 15.097], [8.787, 0.543, 22.195], [1.753, 6.401, 17.11], [4.854, 4.182, 18.549], [8.694, 5.556, 18.203], [6.344, 0.544, 22.246], [3.885, 0.06, 14.714], [3.538, 0.546, 22.193], [1.099, 4.048, 22.252], [10.165, 7.546, 20.718], [8.926, 2.276, 17.975], [0.218, 7.502, 16.315], [10.164, 4.043, 20.726], [1.278, 1.238, 14.865], [8.754, 5.796, 20.234], [8.792, 7.548, 22.187], [3.507, 5.791, 20.234], [2.249, 9.298, 21.815], [3.505, 2.298, 20.239], [4.912, 4.04, 20.725], [9.95, 4.057, 18.662], [6.029, 5.789, 20.435], [7.239, 7.473, 16.167], [9.098, 6.087, 16.323], [6.81, 6.142, 17.672], [4.288, 8.686, 14.413], [9.969, 2.858, 16.312], [5.918, 0.774, 15.131], [10.18, 0.868, 13.877], [7.598, 3.756, 17.53], [1.948, 9.492, 18.625], [9.981, 3.922, 11.854], [2.407, 2.302, 13.668], [4.607, 8.362, 12.412], [9.323, 4.1, 10.067], [9.396, 4.596, 14.584], [5.638, 6.031, 13.618], [0.508, 6.129, 14.724]]}, "run_times": ["melt and quench of 2 cells with the learned potential PET-MAD, 64 runs (157 atoms): 3,296 to 5,521 s each on 4 vCPUs (AMD EPYC, Intel Xeon).", "r²SCAN relaxation, 126 runs (157 atoms): 100 to 691 s each on 16 vCPUs (AMD EPYC, Intel Xeon).", "HSE06 single point, 4 runs (157 atoms): 333 to 671 s each on 16 vCPUs (AMD EPYC, Intel Xeon)."]}